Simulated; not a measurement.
{"formula": "CaMgCu2", "space_group": "R-3m", "property": "Bader charges", "method": {"name": "r²SCAN, with Bader's analysis of the density", "program": "our DFT code", "known_error": "In our tests on over 100 crystals, our DFT code's and VASP's mean charges of an element differed by 0.01 e in the median, and by about 0.3 e at most, in perchlorates, where our DFT code's match a calculation with all the electrons."}, "notes": ["A Bader charge is not an oxidation state: in a salt it's usually smaller, and in an alloy it also counts how the atoms share the space.", "Our own script averages the atoms' charges, and gives any maximum of the density on a bond between two like atoms of a non-metal or metalloid to those atoms.", "Electrons between the atoms, as in an electride, count as an atom's unless the density has a maximum there."], "structure": {"cell": {"a": 4.417, "c": 14.714}, "sites": [["Ca", "3a", 0, 0, 0], ["Mg", "3b", 0, 0, 0.5], ["Cu", "6c", 0, 0, 0.1946]], "relaxed_in": "r²SCAN", "starting_structure": "a calculated one from the Alexandria database"}, "values": {"mean_charges_e": {"Ca": 1.36, "Mg": 1.41, "Cu": -1.38}, "mean_basin_volumes_Å3": {"Ca": 16.0, "Mg": 8.3, "Cu": 29.3}}, "ground_state": {"method": "r²SCAN", "program": "our DFT code", "energy_above_hull_meV_per_atom": 69, "magnetic_order": "none"}, "notes_on_the_results": {"notes": ["The remaining notes are on the crystal's structure and ground state.", "Another structure of this formula, one from Alexandria in space group Pnma, lies 17 meV per atom below the crystal."]}, "run_times": {"this_property": ["Our DFT code, r²SCAN single point with Bader charges (4 atoms, 2,700 k-points): 41 s on 4 vCPUs (Intel Xeon)."]}}